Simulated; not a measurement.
{"formula": "BaCaPdSi3", "space_group": "Fmmm", "property": "relaxed structure and formation energy", "method": {"name": "r²SCAN", "program": "dft", "known_error": "On alloys and other crystals with few anions or none in our tests, it missed measured formation enthalpies by 0.05 eV per atom and volumes by 1.5% on average. Its competing phases and elements may have used any of our builds. Put on one zero, their energies agreed within 0.13 meV per atom in nine of ten, but about one magnetic run in fifty ended in another state."}, "notes": ["A learned potential took the relaxation's first steps, and DFT finished it. No distortion of lower symmetry was looked for, except any that an order of spins or orbitals brings, so the crystal may be unstable against one.", "The hull is built from a list of measured and predicted phases of these elements, in the same method. Most of those were relaxed by a learned potential and then loosely by DFT, which in a few left the potential's cell as it was.", "In our tests the cohesive energies of 22 transition metals missed by 0.4 eV per atom on average, and a compound carries its elements' errors in proportion.", "The states at the Fermi level are averaged over about 0.1 eV.", "A label such as Si1 counts that element's sites, in the structure's order.", "Our list of phases has no other structure of this formula, so none was compared."], "values": {"formation_energy_eV_per_atom": -0.65, "energy_above_hull_meV_per_atom": 40, "cohesive_energy_eV_per_atom": 4.35, "band_gap_eV": 0.0, "states_at_fermi_level_per_eV_per_atom": 0.39, "unenhanced_sommerfeld_coefficient_mJ_per_K2_per_mol_of_atoms": 0.91, "density_g_per_cm3": 4.32, "volume_Å3_per_atom": 23.56, "magnetic_order": "none", "dimensions_of_bonding": 3, "is_polar": false, "nearest_neighbours_Å": {"Pd–Si": 2.34, "Si–Si": 2.37, "Ca–Si": 3.31, "Ba–Pd": 3.35}, "neighbours": {"Ba": "2 Pd at 3.35 Å and 10 Si (2 at 3.38, 4 at 3.39 and 4 at 3.40 Å)", "Ca": "8 Si (4 at 3.31 and 4 at 3.37 Å) and 4 Pd at 3.36 Å", "Pd": "3 Si (1 at 2.34 and 2 at 2.42 Å), 2 Ba at 3.35 Å and 4 Ca at 3.36 Å", "Si1": "1 Pd at 2.34 Å, 2 Si at 2.37 Å, 4 Ca at 3.37 Å and 2 Ba at 3.38 Å", "Si2": "2 Si at 2.37 and 2.49 Å, 1 Pd at 2.42 Å, 2 Ca at 3.31 Å and 4 Ba (2 at 3.39 and 2 at 3.40 Å)"}, "lowest_mixture_of_other_formulas": [{"formula": "Ba2PdSi3", "space_group": "Fmmm", "share_of_atoms": 0.5, "formation_energy_eV_per_atom": -0.648, "structure_is_from": "OQMD"}, {"formula": "Ca2PdSi3", "space_group": "P6/mmm", "share_of_atoms": 0.5, "formation_energy_eV_per_atom": -0.733, "structure_is_by_analogy": true}], "energy_above_that_mixture_meV_per_atom": 40}, "structure": {"cell": {"a": 8.39, "b": 9.445, "c": 14.274}, "sites": [["Ba", "8h", 0, 0.2465, 0], ["Ca", "8f", 0.25, 0.25, 0.25], ["Pd", "8i", 0, 0, 0.1687], ["Si", "8i", 0, 0, 0.3325], ["Si", "16n", 0.2468, 0, 0.4127]], "relaxed_in": "r²SCAN", "before_relaxation": {"source": "a calculated one from the Open Quantum Materials Database", "space_group": "Fmmm", "cell": {"a": 8.392, "b": 9.433, "c": 14.364}, "sites": [["Ba", "8h", 0, 0.2476, 0], ["Ca", "8f", 0.25, 0.25, 0.25], ["Pd", "8i", 0, 0, 0.1695], ["Si", "8i", 0, 0, 0.333], ["Si", "16n", 0.2473, 0, 0.4133]]}}, "notes_on_the_results": {"notes": ["The formation energy is relative to bcc Ba, fcc Ca, fcc Pd (ferromagnetic in r²SCAN, unlike the real metal; the moments lower that metal by about 10 meV per Pd atom) and diamond Si.", "No moments survive from a start with parallel spins."]}, "run_times": {"relaxation_and_ground_state": ["The learned potential PET-MAD, first guess at the structure, which DFT may not use (12 atoms): 13 s on 4 vCPUs (AMD EPYC).", "r²SCAN single point, 3 runs (12 atoms): from 10 s (128 k-points, light settings) to 18 s (128 k-points, spin-polarised, light settings) on 4 vCPUs (AMD EPYC), summing to 42 s.", "r²SCAN single point (12 atoms, 360 k-points): 5 s on 16 vCPUs (AMD EPYC).", "r²SCAN relaxation (12 atoms, 147 k-points, 5 steps): 15 s on 16 vCPUs (AMD EPYC).", "r²SCAN single point with band energies (12 atoms, 189 k-points, bands at 136 k-points): 14 s on 16 vCPUs (AMD EPYC).", "Together these used 13 vCPU-minutes."]}}